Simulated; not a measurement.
{"formula": "CrMnAs2", "space_group": "P-3m1", "property": "plasma frequency and Fermi velocity", "method": {"name": "r²SCAN", "program": "The DFT code and BoltzTraP2 26.3.1", "known_error": "In our tests on 28 metals, its plasma frequencies missed the measured ones by 13% in the median and were mostly too high, most of all in the magnets Fe and FeSn, at 1.7 and 2.6 times the measured."}, "notes": ["BoltzTraP2 interpolated the bands from 808 irreducible k-points. The sums over the Fermi surface are at 300 K, without spin–orbit coupling. The plasma frequency is Drude's, unscreened. All electrons are taken to have one mean free path λ, which isn't calculated. Correlations that make electrons heavier are left out.", "These are the figures of the magnetic order that is given, and can change much with that order.", "The remaining notes are on the crystal's structure and ground state.", "r²SCAN puts the magnetic metals Cr, Fe and Co too low in energy beside many of their compounds, so one that has been made can seem unstable, most of all where that element is among its competing phases.", "r²SCAN can give a metal moments that are too large, or that the real one lacks, and can choose the wrong order."], "values": {"plasma_frequency_eV": 4.38, "rms_fermi_velocity_1e5_m_per_s": 6.06, "resistivity_times_mean_free_path_1e-16_ohm_m2": 16.5, "lowest_plasma_frequency_eV": 4.32, "highest_plasma_frequency_eV": 4.41, "resistivity_times_mean_free_path_along_best_axis_1e-16_ohm_m2": 16.2, "resistivity_times_mean_free_path_along_worst_axis_1e-16_ohm_m2": 17.3, "spin_polarisation_of_current_percent": 71}, "structure": {"cell": {"a": 3.689, "c": 5.905}, "sites": [["Cr", "1a", 0, 0, 0], ["Mn", "1b", 0, 0, 0.5], ["As", "2d", "1/3", "2/3", 0.2465]], "relaxed_in": "r²SCAN", "starting_structure": "a calculated one from the Open Quantum Materials Database"}, "ground_state": {"method": "r²SCAN", "program": "dft", "energy_above_hull_meV_per_atom": 8, "magnetic_order": "ferromagnetic"}, "notes_on_the_results": {"notes": ["The plasma frequency is 4.41 eV in the ab plane and 4.32 along c, with a root mean square of 4.38.", "The resistivity times λ is 16.2 × 10⁻¹⁶ Ω m² in the ab plane and 17.3 along c, with a harmonic mean of 16.5.", "The mean plasma frequency is 4.06 eV for the majority spin and 1.66 eV for the minority spin, which add in squares. In these sums the two spins have 0.27 and 0.08 states per eV and atom, with root-mean-square velocities of 6.38 and 4.83 × 10⁵ m/s. With one relaxation time, the current's spin polarisation is 71%, in favour of the majority spin.", "The remaining notes are on the crystal's structure and ground state.", "The crystal's relaxation began in space group P2_1/m with 8 atoms in the primitive cell, and ended within 0.03 Å of the higher symmetry of space group P-3m1.", "The crystal lies 8 meV per atom above another structure of this formula, one from OQMD in space group Pnnm."]}, "run_times": {"this_property": ["r²SCAN single point with band energies, 3 runs (4 atoms, 3,024 k-points, spin-polarised): from 20 s (bands at 320 k-points) to 49 s (bands at 808 k-points) on 16 vCPUs, summing to 93 s.", "BoltzTraP2, band interpolation and Boltzmann transport, 2 runs (4 atoms, 7 bands): 9 s (282 irreducible k-points) and 11 s (808 irreducible k-points) on 4 vCPUs (AMD EPYC).", "Together these used 26 vCPU-minutes."]}}